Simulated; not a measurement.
{"formula": "Ba3CuAu", "space_group": "C2/m", "property": "Mössbauer parameters", "of": {"nucleus": "197Au"}, "method": {"name": "r²SCAN+rVV10", "program": "dft", "known_error": "Those of linear gold(I) were 11 to 38% too small, and those of square-planar gold(III) up to 1.9 mm/s off, most of all where the measured one is near zero. These runs use the DFT code's usual PAW data, as the ground state did."}, "notes": ["The hyperfine field rests on the calculated magnetic order, leaves out its orbital and dipolar parts, which can be as large, and isn't given as a value. It has hardly been tested at this nucleus, and may be several times off.", "Spin–orbit coupling is left out, which can move the gradients at and beside Au. In our tests it moved some heavy elements' by next to nothing, and Bi's in Bi₂Se₃ by over half.", "The gradients are those of the magnetic state, whose order, uneven filling of the orbitals or slight distortion can give a site a gradient or an asymmetry that the structure's symmetry forbids.", "The line was fitted to shifts from −1.47 to +2.45 mm/s, so one outside that range may be further off."], "caution": "The crystal's structure or ground state is in some doubt; see the notes after the results.", "structure": {"cell": {"a": 19.035, "b": 4.33, "c": 9.877, "beta": 101.48}, "sites": [["Ba", "4i", 0.0558, 0, 0.3534], ["Ba", "4i", 0.2206, 0, 0.7], ["Ba", "4i", 0.3979, 0, 0.0421], ["Cu", "4i", 0.2317, 0, 0.0333], ["Au", "4i", 0.421, 0, 0.3836]], "relaxed_in": "r²SCAN+rVV10", "starting_structure": "a calculated one from the Alexandria database"}, "values": {"sites": {"Au": {"isomer_shift_mm_per_s": null, "quadrupole_splitting_mm_per_s": -0.79, "Vzz_1e21_V_per_m2": -6.99, "asymmetry": 0.67, "Vzz_axis": "at 86° to its shortest bond (to Ba)", "contact_hyperfine_field_T": null}}}, "ground_state": {"method": "r²SCAN+rVV10", "program": "dft", "energy_above_hull_meV_per_atom": 32, "magnetic_order": "ferromagnetic", "kind_of_order_is_decided_in_this_method": false}, "notes_on_the_results": {"notes": ["The parameters are for atoms at rest. Velocities are for the γ ray of 77.3 keV. The splitting has the sign of eQVzz, for the ground level's tabulated quadrupole moment Q of +547 mb (Stone, IAEA, INDC(NDS)-0833, 2021).", "At Au the isomer shift comes out as +7.57 mm/s.", "At Au the calculation gives a contact hyperfine field of −6.7 T, counted as positive along the crystal's net spin moment.", "The isomer shift is against a source in Pt, from the density at the nucleus by a straight line that is fitted to the measured shifts of 12 sites. It misses those by nearly a fifth of their range, so the shift isn't given as a value.", "The remaining notes are on the crystal's structure and ground state.", "The magnetic order is undecided, since no order with opposed spins was tried. DFT often gives a metal weak moments that the real one lacks, so this one's may not be real."]}, "run_times": {"this_property": ["r²SCAN+rVV10 single point with electric field gradients (10 atoms, 1,120 k-points, spin-polarised): 2.7 min on 16 vCPUs (AMD EPYC).", "r²SCAN+rVV10 single point with electric field gradients on a coarser k-mesh as a check (10 atoms, 540 k-points, spin-polarised): 4.9 min on 16 vCPUs (Intel Xeon).", "Together these used 2.0 vCPU-hours."]}}